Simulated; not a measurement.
{"formula": "YAuZn", "space_group": "P6_3/mmc", "property": "plasma frequency and Fermi velocity", "method": {"name": "r²SCAN", "program": "The DFT code and BoltzTraP2 26.3.1", "known_error": "In our tests on 28 metals, its plasma frequencies missed the measured ones by 13% in the median and were mostly too high, most of all in the magnets Fe and FeSn, at 1.7 and 2.6 times the measured."}, "notes": ["BoltzTraP2 interpolated the bands from 308 irreducible k-points. The sums over the Fermi surface are at 300 K, without spin–orbit coupling. The plasma frequency is Drude's, unscreened. All electrons are taken to have one mean free path λ, which isn't calculated. Correlations that make electrons heavier are left out."], "caution": "The crystal's structure or ground state is in some doubt; see the notes after the results.", "values": {"plasma_frequency_eV": 4.75, "rms_fermi_velocity_1e5_m_per_s": 5.28, "resistivity_times_mean_free_path_1e-16_ohm_m2": 12.2, "lowest_plasma_frequency_eV": 4.68, "highest_plasma_frequency_eV": 4.89, "resistivity_times_mean_free_path_along_best_axis_1e-16_ohm_m2": 10.8, "resistivity_times_mean_free_path_along_worst_axis_1e-16_ohm_m2": 13.1}, "structure": {"cell": {"a": 4.518, "c": 6.974}, "sites": [["Y", "2a", 0, 0, 0], ["Au", "2c", "1/3", "2/3", 0.25], ["Zn", "2d", "1/3", "2/3", 0.75]], "relaxed_in": "r²SCAN", "starting_structure": "a calculated one from the Alexandria database"}, "ground_state": {"method": "r²SCAN", "program": "dft", "energy_above_hull_meV_per_atom": 10, "magnetic_order": "none"}, "notes_on_the_results": {"notes": ["The plasma frequency is 4.68 eV in the ab plane and 4.89 along c, with a root mean square of 4.75. On their own k-mesh, these sums have 0.64 states per eV and atom at the Fermi level.", "The resistivity times λ is 13.1 × 10⁻¹⁶ Ω m² in the ab plane and 10.8 along c, with a harmonic mean of 12.2.", "The remaining notes are on the crystal's structure and ground state.", "The crystal lies 10 meV per atom above another structure of this formula, one built by analogy with a form of CeAuZn, in space group Pnma."]}, "run_times": {"this_property": ["r²SCAN single point with band energies, 2 runs (6 atoms, 486 k-points): 11 s (bands at 56 k-points) and 21 s (bands at 162 k-points) on 4 vCPUs (Intel Xeon).", "r²SCAN single point with band energies, 3 runs (6 atoms, 486 k-points): from 4 s (bands at 308 k-points) to 12 s (bands at 320 k-points) on 16 vCPUs, summing to 27 s.", "BoltzTraP2, band interpolation and Boltzmann transport, 3 runs (6 atoms, 6 bands): from 7 s (56 irreducible k-points) to 11 s (308 irreducible k-points) on 4 vCPUs (AMD EPYC), summing to 27 s.", "Together these used 11 vCPU-minutes."]}}